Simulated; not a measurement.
{"title": "the first reaction of F₂ near the Ge–Si back bond of (*Si)₂(*SiH)GeH, on Si₀.₅Ge₀.₅(100)-(2×1), with one H on each dimer atom, at site 3", "sort": "an etchant's first reaction at a bond", "process": "chemical etching, by neutral molecules or atoms in a vacuum, with no ions, light or solvent", "equation": "the surface + F₂(g) → F (on a further Si51) + F (on its neighbour Si42), with the surface's Si37–Si42 and Ge44–Si51 parted", "notation": "A star marks an atom that is bound to the rest of the solid, a dot a dangling bond, and (g) one molecule or atom in the gas.", "surface": "Si₀.₅Ge₀.₅(100)-(2×1), with one H on each dimer atom.", "molecules": ["F₂, fluorine"], "method": {"slab": "The slab was cut from the bulk crystal, with 7 atomic layers and an H-capped back. The lowest 2 layers and their H are held. For this record DFT relaxed all but the 32 held atoms of the slab's 80 (Ge₂₈Si₂₈H₂₄), in a periodic cell of 11.07 by 11.07 Å at 90° (1.22 nm²) that is 25 Å high.", "dft": "Plane-wave PAW DFT, with a cutoff of 570 eV (around which the plane waves fade out), a 2×2 mesh of k-points shifted from Γ by 0.5 and 0.5 of a step, Gaussian smearing of 0.01 eV and a dipole correction. Each gas is one molecule in a box, at the same cutoff. Structures were converged on r²SCAN+rVV10's own forces, to 0.03 eV/Å unless a doubt says otherwise, by our optimiser, in which a learned potential only chooses the next point. Each energy is then a single point with a search for lower electronic states, magnetic ones included. The values in HSE06-D3(BJ), rev-vdW-DF2 and RPBE are such single points on r²SCAN+rVV10's structures, and not those methods' own minima or saddles. RPBE has no dispersion term, so can put a state that dispersion binds, as it does a large adsorbed molecule, far too high.", "search": "Paths were searched with the potential PET-MAD (PET-MAD-S 1.6, learned from r²SCAN without spin), with D3(BJ) added. From 5 choices of reacting atoms it relaxed 80 poses with the bonds half made, tried to climb from 16 of them to saddles, and drove the bonds from 10 other starts, and found 10 paths, repeats included. The choices were of these sorts: end on; side on. One of the lowest paths was then tried in DFT. A lower path, or another reaction altogether, may exist. Any barrier between the gas and the path's start wasn't searched for in DFT. Beside those counts, a second search from 40 new starts, with another learned potential, offered DFT no further path. Paths that begin after some other reaction were refused.", "zero_point_terms": "They are harmonic, from the vibrations of 11 atoms at and around the reacting bonds, with all the others held."}, "known_errors": ["Where 17 saddles from the same search were set against experiments, mostly for small molecules on silicon and metals, r²SCAN+rVV10's energy from the gas was off by 0.38 eV on average (70% of their mean size), and too low in 16. Against seven measured activation energies of eliminations from silanes, halodisilanes and germanes in the gas, r²SCAN+rVV10 with zero-point terms was off by 0.18 eV on average (8%), and missed our mark on the changes between like reactions (0.28 eV off, or about 100% of their mean size). On those molecules ωB97M-V (7%) and CCSD(T) (5%) met our marks. The highest step of one atom's removal didn't predict the measured activation energies of eight whole etches of Si and SiO₂, and missed our mark. Three of those, all by halogens or their atoms, had a stage for which no path to a stable product was found, and the other five were off by 0.8 eV on average (about 80%).", "In a random 44 steps with a whole barrier, a harder search from another seed moved that by a mean 0.04 eV (3%), and lowered no highest saddle by over 0.05 eV, but in two it found only a barrier 0.3 or 0.5 eV (5 or 48%) higher. Of eight with a partial or stray path, it lowered one by 1.05 eV (75% of those barriers' mean). Of 11 with no barrier, it gave a saddle in one. ", "Energies are electronic ones, extrapolated to no smearing, with no zero-point, thermal or entropy terms and no spin–orbit coupling. They hold for this slab and coverage, and the slab's size wasn't varied for this case.", "Only this bond was searched, so the etchant may react more easily at another. "], "doubts": ["The alloy is one random arrangement, with each layer half Ge and every dimer Si–Ge, whereas Ge gathers at a real face.", "Some of these results are doubtful; see the notes after them."], "reacting_bonds": {"mechanism_searched": "A search for the cleavage of just this bond found no path from the whole etchant and surface. So this one asked only for one F–F bond's parting beside it, and the equation tells what followed.", "how_the_search_began": "end on", "bonds_to_break": ["F81–F82"], "pairs_that_the_search_drew_together": ["Si42–F81"]}, "outcome": "No barrier was found along this path. DFT followed it downhill to the reacted state. It starts 0.26 eV below the reactants apart, with the gas's nearest atom 2.6 Å from one of the surface's.", "values": [{"quantity": "barrier from the path's start to its end", "definition": "No saddle was found, in r²SCAN+rVV10. The other methods didn't test that.", "eV": {"r²SCAN+rVV10": 0.0}}, {"quantity": "reaction energy", "definition": "The energy of the path's end less that of the reactants apart. It's negative where the step releases energy. The product is the minimum in which this path ends, and may not be the lowest.", "eV": {"r²SCAN+rVV10": -5.34, "HSE06-D3(BJ)": -5.1, "rev-vdW-DF2": -5.14, "RPBE": -4.55}, "agreement": "The slab's 3 methods with dispersion agree on the sign, and span 0.24 eV, or 4% of r²SCAN+rVV10's value. RPBE, without dispersion, has the same sign as r²SCAN+rVV10.", "zero_point_term_to_add_eV": {"r²SCAN+rVV10": 0.03}}], "notes": ["In rev-vdW-DF2 the atoms' moments differ much from r²SCAN+rVV10's in the path's end."], "states": {"about": "All of these are r²SCAN+rVV10's, unless a key names another method. An atom's number is its place in the cell, and a bonded neighbour is any atom within about 1.3 times the sum of the covalent radii, which at a saddle can be a mere contact. Energies count from the surface before the step, with any arriving gas far away. Stiff vibrations are the harmonic ones above 1300 cm⁻¹, of the atoms around the reacting bonds alone. Bader's charges are left out where their basins were doubtful, and on a slab with covalent bonds between like atoms, where their signs can mislead. Löwdin's are on another scale, and are too positive by the electrons that their orbitals miss, as their mean shows. Atoms' moments are Hirshfeld's. A slab's gap and edges are those of the whole thin slab at its k-points, surface states and underside included, so they aren't the material's own. Those points omit Γ, so they can overstate even the slab's gap, and serve only to compare states. Where a molecule has no bound empty level, its LUMO is a state of its box. The dipole is the whole cell's, and is positive where its positive end is on top.", "in_order": [{"state": "the surface before the step", "is": "a minimum", "stiff_vibrations_per_cm": [2062, 2160], "bonded_neighbours_Å": {"Si42": "Si37 2.36, Si49 2.36, Si34 2.39, Ge50 2.41"}, "loewdin_charges_e": {"Si42": 0.04, "mean of all atoms": 0.03}, "gap_eV": {"r²SCAN+rVV10": 1.68, "HSE06-D3(BJ)": 2.07}, "band_edges_from_the_vacuum_eV": {"r²SCAN+rVV10": {"highest_filled": -5.06, "lowest_empty": -3.38}, "HSE06-D3(BJ)": {"highest_filled": -5.27, "lowest_empty": -3.2}}, "dipole_e_Å": 0.01}, {"state": "the arriving gas", "is": "a molecule of F₂", "lengths_Å": {"F81–F82": 1.4}, "bonded_neighbours_Å": {"F81": "F82 1.40", "F82": "F81 1.40"}, "loewdin_charges_e": {"F81": 0.02, "F82": 0.02, "mean of all atoms": 0.02}, "homo_lumo_gap_eV": {"r²SCAN+rVV10": 4.73, "HSE06-D3(BJ)": 7.19}}, {"state": "the path's start", "is": "no minimum, but the point from which DFT's free relaxation began, as the potential's search placed it", "energy_eV": -0.26, "lengths_Å": {"F81–F82": 1.73, "Si42–F81": 3.69}}, {"state": "the path's end", "is": "a minimum", "energy_eV": -5.34, "lengths_Å": {"F81–F82": 3.7, "Si42–F81": 1.64}, "stiff_vibrations_per_cm": [2046, 2146], "bonded_neighbours_Å": {"Si42": "F81 1.64, Si49 2.37, Si34 2.41, Ge50 2.41", "F81": "Si42 1.64", "F82": "Si51 1.62"}, "loewdin_charges_e": {"Si42": 0.64, "F81": -0.49, "F82": -0.49, "mean of all atoms": 0.03}, "moments_muB": {"cell": 0.0, "Ge44": 0.42, "Si37": -0.42}, "gap_eV": {"r²SCAN+rVV10": 0.41, "HSE06-D3(BJ)": 0.69}, "dipole_e_Å": -0.28, "other_bonds_since_the_reactants": "Si51–F82 formed, and Si37–Si42 and Ge44–Si51 parted"}]}, "structures": {"about": "Positions in Å of the reacting groups and the atoms that hold them, with the vacuum along +z. The minima and saddles are r²SCAN+rVV10's. The slab is periodic in its plane, so two bonded atoms may be printed a cell apart.", "the path's start": "Si34 5.54 8.30 12.68; Si37 8.27 5.56 12.39; Si42 6.99 6.84 13.90; Si49 6.05 5.09 15.18; Ge50 8.78 7.79 15.20; Si51 5.00 11.51 15.17; F81 5.72 7.98 17.18; F82 6.11 8.58 18.75", "the path's end": "Si34 5.54 8.34 12.70; Si37 8.31 5.50 12.35; Si42 6.60 7.22 14.56; Si49 6.04 4.99 15.17; Ge50 8.86 7.78 15.17; Si51 4.49 11.38 15.68; F81 5.81 8.03 15.75; F82 3.66 10.79 16.94"}, "notes_on_the_results": {"doubts": ["By the path's end, Si37–Si42 and Ge44–Si51 parted too. The search didn't ask for that, and the energies include it."]}, "run_times": ["search for the step's paths with the learned potential PET-MAD and D3(BJ), 2 runs (82 atoms): 667 to 3,016 s each on 16 vCPUs (AMD EPYC).", "starts for a second search with the learned potential PET-MAD and D3(BJ), 2 runs (82 atoms): 148 to 217 s each on 8 vCPUs (AMD EPYC).", "searches for saddles and their ends with a learned potential, and not DFT, 2 runs (82 atoms): 28 to 132 s each on one shared H100.", "search for the lowest product with the learned potential PET-MAD and D3(BJ) (82 atoms): 150 s on 16 vCPUs (Intel Xeon).", "r²SCAN+rVV10 relaxation, with the learned potential PET-MAD choosing the steps, 6 runs (80 to 82 atoms): 38 to 118 s each on 16 vCPUs (AMD EPYC, AMD EPYC 9755, Intel Xeon).", "r²SCAN+rVV10 single point, with a search for lower electronic states, 10 runs (80 to 82 atoms): 77 to 893 s each on 16 vCPUs (AMD EPYC, AMD EPYC 9755, Intel Xeon, Intel Xeon 6975P-C).", "r²SCAN+rVV10 relaxation of a molecule in the DFT code, with the learned potential PET-MAD choosing the steps (2 atoms): 16 s on 8 vCPUs (AMD EPYC).", "r²SCAN+rVV10 single point of a molecule in the DFT code, with a search for lower electronic states (2 atoms): 18 s on 8 vCPUs (AMD EPYC).", "rev-vdW-DF2 single point of a molecule in the DFT code, with a search for lower electronic states (2 atoms): 8 s on 8 vCPUs (AMD EPYC).", "RPBE single point of a molecule in the DFT code, with a search for lower electronic states (2 atoms): 5 s on 8 vCPUs (AMD EPYC).", "HSE06-D3(BJ) single point of a molecule in the DFT code, with a search for lower electronic states (2 atoms): 14 s on 8 vCPUs (AMD EPYC).", "ωB97M-V single point of a molecule in the DFT code, with a search for lower electronic states (2 atoms): 33 s on 8 vCPUs (AMD EPYC).", "rev-vdW-DF2 single point, with a search for lower electronic states, 4 runs (80 to 82 atoms): 45 to 751 s each on 16 vCPUs (AMD EPYC, Intel Xeon, Intel Xeon 6975P-C).", "RPBE single point, with a search for lower electronic states, 4 runs (80 to 82 atoms): 48 to 879 s each on 16 vCPUs (AMD EPYC, AMD EPYC 9755, Intel Xeon).", "HSE06-D3(BJ) single point, with a search for lower electronic states (80 atoms): 22 s on one H200.", "ωB97M-V single point, with a search for lower electronic states, 2 runs (80 to 82 atoms): 53 to 58 s each on one H100.", "HSE06-D3(BJ) single point, with a search for lower electronic states, 2 runs (82 atoms): 419 to 490 s each on 16 vCPUs (AMD EPYC).", "ωB97M-V single point, with a search for lower electronic states (82 atoms): 7,440 s on 16 vCPUs (Intel Xeon).", "r²SCAN+rVV10 force constants by finite differences in the DFT code, 4 runs (80 to 82 atoms): 945 to 6,457 s each on 16 vCPUs (AMD EPYC 9755).", "r²SCAN+rVV10 force constants by finite differences in the DFT code (2 atoms): 20 s on 8 vCPUs (AMD EPYC).", "r²SCAN+rVV10 search for saddles and their ends in the DFT code, with the learned potential PET-MAD choosing the steps, 2 runs (82 atoms): 537 to 1,396 s each on 16 vCPUs (AMD EPYC, Intel Xeon).", "search for open lines to the bond with the learned potential PET-MAD and D3(BJ) (82 atoms): 378 s on 16 vCPUs (Intel Xeon).", "r²SCAN+rVV10 search for a direct attack in the DFT code, with the learned potential PET-MAD choosing the steps, 2 runs (82 atoms): 304 to 500 s each on 16 vCPUs (AMD EPYC, Intel Xeon).", "search for an intact product with the learned potential PET-MAD and D3(BJ) (82 atoms): 447 s on 16 vCPUs (AMD EPYC).", "HSE06-D3(BJ) single point, with a search for lower electronic states (82 atoms): 19 s on one H100."]}